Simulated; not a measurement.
{"formula": "Pb2NbO2(SeO3)2Cl", "space_group": "P2_1", "property": "surface energy and band edges", "of": {"face": "(1 0 0)", "termination": "O, with Se at 1.65 Å beneath it as cut"}, "method": {"name": "r²SCAN on a slab, with HSE06 for the band edges that are marked so", "program": "dft", "known_error": "In our tests on ten faces, ionisation energies were on average 0.4 eV off in HSE06 and 0.8 in r²SCAN, and up to 1.1 and 1.7 too low (MgO), and seven faces' affinities 0.3 and 0.4 eV off on average, and up to 0.9 and 1.2; the surface energy is untested."}, "notes": ["The cut isn't flat, but goes round some atoms.", "The slab is bare and stoichiometric. A learned potential (PET-OMat) chose its cut and starting positions, from which r²SCAN relaxed it, with its middle held. A reconstruction may have been missed.", "The remaining notes are on the crystal's structure and ground state.", "The gap in r²SCAN is typically 20 to 30% too narrow, by our tests."], "caution": "Some of these results are doubtful; see the notes after them.", "values": {"surface_energy_J_per_m2": 0.28, "ionisation_energy_eV": 6.99, "electron_affinity_eV": 4.22, "ionisation_energy_hse06_eV": 7.49, "electron_affinity_hse06_eV": 3.89, "gap_at_face_eV": 2.77, "tensile_surface_stress_averaged_over_directions_N_per_m": 0.4, "outer_atoms_move_out_from_slab_middle_A": {"O": -0.41}}, "structure": {"cell": {"a": 8.656, "b": 5.429, "c": 10.803, "beta": 112.31}, "sites": [["Pb", "2a", 0.1837, 0, 0.202], ["Pb", "2a", 0.3122, 0.4523, 0.5213], ["Nb", "2a", 0.342, 0.4465, 0.9302], ["Se", "2a", 0.1142, 0.9479, 0.7932], ["Se", "2a", 0.483, 0.4443, 0.2715], ["Cl", "2a", 0.1421, 0.9306, 0.4523], ["O", "2a", 0.0918, 0.3998, 0.2654], ["O", "2a", 0.1262, 0.2184, 0.8807], ["O", "2a", 0.1759, 0.7344, 0.923], ["O", "2a", 0.3185, 0.3815, 0.1267], ["O", "2a", 0.3289, 0.505, 0.7648], ["O", "2a", 0.421, 0.6967, 0.3339], ["O", "2a", 0.4383, 0.2198, 0.3672], ["O", "2a", 0.4695, 0.1415, 0.9637]], "relaxed_in": "r²SCAN", "starting_structure": "a measured one from the Crystallography Open Database", "slab": {"atoms": 84, "thickness_A": 24.0, "surface_cell": {"a": 5.43, "b": 10.8, "gamma": 90.0}}}, "ground_state": {"method": "r²SCAN", "program": "dft", "energy_above_hull_meV_per_atom": 0, "magnetic_order": "none"}, "notes_on_the_results": {"notes": ["Relaxing moves O atoms by up to 2.5 Å, so the values are of a face that has rearranged, and may no longer end as it was cut.", "The cut breaks 6.8 Pb–O (2.50 to 2.71 Å) bonds per nm², besides 3.4 Pb–O (2.92 Å) contacts, for the two new faces together.", "The values leave out spin–orbit coupling, which takes the crystal's gap from 2.77 to 2.76 eV, and can move both band edges."]}, "run_times": {"this_property": ["The learned potential PET-OMat, first guess at the structure, which DFT may not use (28 atoms): 11 s on 4 vCPUs (Intel Xeon).", "The learned potential PET-OMat, screening and relaxations of candidate slabs, 3 runs (at most 128 atoms): from 2.6 min (1 face) to 14 min (13 faces) on 16 vCPUs (AMD EPYC), summing to 23 min.", "r²SCAN relaxation in a fixed cell, 6 runs (cell with vacuum): from 33 s (56 atoms, 3 k-points, 9 steps) to 60 s (84 atoms, 6 k-points, 9 steps) on 16 vCPUs, summing to 4.5 min.", "r²SCAN single point, 10 runs: from 14 s (28 atoms, 40 k-points) to 71 s (84 atoms, 8 k-points, cell with vacuum) on 16 vCPUs, summing to 5.5 min.", "r²SCAN single point, 2 runs (28 atoms): 68 s (24 k-points) and 91 s (36 k-points) on 4 vCPUs (Intel Xeon).", "r²SCAN single point with band energies, 3 runs (84 atoms, cell with vacuum): from 67 s to 3.0 min (both of those: 8 k-points, bands at 18 k-points) on 16 vCPUs, summing to 6.4 min.", "r²SCAN single point with band energies, 2 runs (28 atoms, bands at 1 k-point): 37 s (16 k-points) and 55 s (30 k-points) on 4 vCPUs (Intel Xeon).", "HSE06 single point with band energies (28 atoms, 30 k-points, bands at 2 k-points): 47 s on 32 vCPUs (Intel Xeon).", "HSE06 single point, 3 runs (56 atoms, cell with vacuum): from 1.8 min (3 k-points) to 2.8 min (6 k-points) on 16 vCPUs, summing to 7.3 min.", "Together these used 13 vCPU-hours.", "These runs were for 3 cuts of its faces together."]}}